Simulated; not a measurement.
{"formula": "AgSb(SO4)2", "space_group": "R-3", "property": "phonon spectrum", "method": {"name": "harmonic phonons by finite displacements in r²SCAN", "program": "Our DFT code for the forces and phonopy 4.13 for the interpolation, with our own scripts for the force constants and sums", "known_error": "In our tests of r²SCAN, 11 of 136 crystals with a measured structure had an imaginary mode, and in 7 crystals whose lowest mode was at 20i to 73i cm⁻¹, VASP's lay within 9 cm⁻¹ of it."}, "notes": ["The force constants are from frozen waves at 4 distinct wavevectors, on a superlattice that is at least 9 Å across.", "The LO–TO splitting is from Born charges and ε∞ found by perturbation theory in our DFT code with r²SCAN.", "The optical frequencies at Γ are without the shift of the longitudinal modes.", "The zone's boundary is listed only where a wave doubles the cell.", "The dispersion's lines are in the reciprocal axes of the conventional cell, and run from Γ up to the wave that doubles the primitive cell. A point with * is interpolated, which is least sure for the lowest branches, and can make a real mode imaginary. At ζ = 0 the longitudinal modes have their shift for that direction. On a superlattice under 10 Å across, a low mode with * can be off by half or more, as one was in our test of HfVGe.", "A negative frequency is an imaginary one.", "Wavevectors q are in the reciprocal axes of the conventional cell.", "The values leave out spin–orbit coupling.", "The remaining notes are on the crystal's structure and ground state.", "r²SCAN puts Cu's and Ag's filled d levels too high, so such a compound's gap is typically 0.8 to 1.5 eV too narrow, and can close."], "caution": "Some of these results are doubtful; see the notes after them.", "values": {"has_imaginary_modes": true, "most_imaginary_frequency_cm-1": -115, "most_imaginary_at": "q = (1/2, 0, 1/2)", "highest_frequency_cm-1": 1271, "optical_frequencies_at_gamma_cm-1": [-107, -107, 39, 47, 47, 106, 107, 107, 126, 126, 168, 168, 172, 219, 289, 411, 411, 440, 440, 563, 576, 587, 587, 600, 600, 939, 942, 942, 969, 1004, 1004, 1199, 1257], "highest_longitudinal_frequency_at_gamma_cm-1": 1271, "frequencies_at_zone_boundary_cm-1": {"q = (1/2, 0, 1/2)": [-115, -112, 36, 37, 41, 55, 67, 83, 99, 117, 118, 130, 135, 148, 172, 182, 211, 232, 413, 423, 434, 448, 565, 566, 595, 602, 604, 606, 941, 958, 959, 980, 1011, 1099, 1207, 1221], "q = (0, 1/2, 1)": [-104, -74, -45, 37, 43, 51, 52, 70, 84, 93, 115, 137, 146, 146, 165, 187, 216, 239, 417, 426, 430, 447, 564, 565, 598, 599, 601, 610, 945, 955, 960, 971, 1012, 1093, 1217, 1220], "q = (0, 0, 3/2)": [-69, -69, 36, 36, 48, 63, 81, 81, 88, 88, 121, 121, 125, 141, 141, 151, 291, 299, 419, 419, 432, 432, 579, 580, 589, 589, 599, 599, 942, 942, 962, 969, 1004, 1004, 1257, 1271]}, "dispersion_cm-1": {"(ζ, 0, 0)": {"ζ = 0": [-107, -73, 0, 0, 0, 39, 47, 48, 106, 107, 126, 126, 168, 168, 172, 219, 232, 289, 411, 420, 440, 440, 563, 576, 587, 600, 600, 600, 939, 942, 969, 1004, 1004, 1092, 1199, 1257], "ζ = 1/2*": [-108, -106, 30, 38, 42, 49, 67, 81, 96, 105, 118, 131, 141, 148, 172, 179, 213, 234, 416, 422, 435, 447, 564, 566, 596, 601, 603, 607, 942, 956, 960, 977, 1011, 1097, 1209, 1221], "ζ = 3/4*": [-85, -71, 25, 34, 42, 52, 72, 77, 90, 102, 122, 130, 133, 151, 155, 190, 228, 254, 418, 424, 435, 442, 562, 571, 588, 594, 601, 618, 935, 938, 961, 999, 1018, 1054, 1232, 1240], "ζ = 3/2": [-104, -74, -45, 37, 43, 51, 52, 70, 84, 93, 115, 137, 146, 146, 165, 187, 216, 239, 417, 426, 430, 447, 564, 565, 598, 599, 601, 610, 945, 955, 960, 971, 1012, 1093, 1217, 1220]}, "(ζ, ζ, 0)": {"ζ = 0": [-107, -73, 0, 0, 0, 39, 47, 48, 106, 107, 126, 126, 168, 168, 172, 219, 232, 289, 411, 420, 440, 440, 563, 576, 587, 600, 600, 600, 939, 942, 969, 1004, 1004, 1092, 1199, 1257], "ζ = 1/3*": [-89, -61, -52, 37, 44, 49, 62, 84, 91, 103, 112, 138, 146, 156, 163, 179, 207, 212, 417, 425, 437, 442, 564, 565, 588, 599, 608, 609, 943, 944, 958, 1012, 1014, 1077, 1212, 1214], "ζ = 1/2": [-104, -74, -45, 37, 43, 51, 52, 70, 84, 93, 115, 137, 146, 146, 165, 187, 216, 239, 417, 426, 430, 447, 564, 565, 598, 599, 601, 610, 945, 955, 960, 971, 1012, 1093, 1217, 1220]}, "(0, 0, ζ)": {"ζ = 0": [-107, -107, 0, 0, 0, 47, 47, 73, 107, 107, 109, 126, 126, 168, 168, 172, 289, 298, 411, 411, 440, 440, 576, 583, 587, 587, 600, 600, 942, 942, 961, 969, 1004, 1004, 1257, 1271], "ζ = 3/4*": [-85, -85, 33, 33, 35, 48, 48, 69, 105, 105, 114, 125, 125, 152, 152, 163, 290, 299, 415, 415, 436, 436, 577, 582, 589, 589, 599, 599, 942, 942, 962, 969, 1004, 1004, 1257, 1271], "ζ = 3/2": [-69, -69, 36, 36, 48, 63, 81, 81, 88, 88, 121, 121, 125, 141, 141, 151, 291, 299, 419, 419, 432, 432, 579, 580, 589, 589, 599, 599, 942, 942, 962, 969, 1004, 1004, 1257, 1271]}}, "density_of_states": {"bin_width_cm-1": 100, "percent_of_modes": [19, 19, 6, 0, 11, 11, 6, 0, 0, 11, 6, 0, 6], "percent_imaginary": 6.4}, "mean_frequency_cm-1": null, "zero_point_energy_meV_per_atom": null, "vibrational_entropy_J_per_K_mol_atoms": null, "isochoric_heat_capacity_J_per_K_mol_atoms": null}, "structure": {"cell": {"a": 4.975, "c": 21.549}, "sites": [["Ag", "3a", 0, 0, 0], ["Sb", "3b", 0, 0, 0.5], ["S", "6c", 0, 0, 0.2548], ["O", "6c", 0, 0, 0.3219], ["O", "18f", 0.017, 0.2899, 0.7699]], "relaxed_in": "r²SCAN", "starting_structure": "a calculated one from the Alexandria database"}, "ground_state": {"method": "r²SCAN", "program": "our DFT code", "energy_above_hull_meV_per_atom": 52, "magnetic_order": "none"}, "notes_on_the_results": {"notes": ["There are imaginary modes at 4 of the 4 wavevectors that were calculated. The lowest calculated mode is 115i cm⁻¹ at q = (1/2, 0, 1/2). It has 86% of its kinetic energy on O. O moves furthest. So the crystal would distort at 0 K, unless zero-point motion prevents it. Heat can make such a structure stable, which harmonic phonons can't show.", "The sums over the modes don't count as values, since they need every mode to be real. With every imaginary mode, which is 6.4% of all, taken as a real one of the same size, the sums over the zone give a mean frequency of 435 cm⁻¹, a zero-point energy of 80.8 meV per atom, and at 298 K an entropy of 25.0 and a heat capacity of 17.2 J/(K·mol of atoms). The lowest gap in the spectrum runs from 299 to 411 cm⁻¹."]}, "run_times": {"this_property": ["Our DFT code, r²SCAN single point, 15 runs (12 atoms, 128 k-points): 11 to 24 s each on 4 vCPUs, summing to 4.9 min.", "Our DFT code, r²SCAN single point, 45 runs (24 atoms, 64 k-points): 8 to 19 s each on 16 vCPUs, summing to 9.5 min.", "Our DFT code, r²SCAN DFPT permittivity and Born charges with their ground state (12 atoms, 81 k-points, further k-points of its own for the field's response): 14 s on 16 vCPUs (AMD EPYC).", "phonopy, phonon spectrum and thermal properties from given force constants (12 atoms): 16 s on 4 vCPUs (Intel Xeon).", "phonopy, phonon density of states from given force constants (12 atoms): 8 s on 4 vCPUs (Intel Xeon).", "phonopy, phonon dispersion from given force constants (12 atoms): 1 s on 4 vCPUs (Intel Xeon).", "Together these used 2.9 vCPU-hours."]}}